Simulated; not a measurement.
{"formula": "C14H26N2O10", "space_group": "P1", "property": "spin–orbit splittings at the band edges", "method": {"name": "r²SCAN with spin–orbit coupling", "program": "dft", "known_error": "In our tests on 11 semiconductors with no atom heavier than tellurium, r²SCAN's split-off energies were typically 5% under the measured ones (in Carrier and Wei, arXiv:cond-mat/0403409), while its gaps are usually too narrow, and its spin splittings have had only one test against measurement (Sakano et al., arXiv:1205.3005)."}, "notes": ["The bands, and so the gap, were made self-consistent with spin–orbit coupling, with no atom moved.", "Coordinates of k are in the reciprocal axes of the conventional cell.", "The remaining notes are on the crystal's structure and ground state.", "In a crystal of molecules, the gap in r²SCAN+rVV10 was typically 35 to 45% narrower than by G₀W₀ in our tests."], "values": {"r²SCAN_gap_without_the_coupling_eV": 5.2, "r²SCAN_gap_with_the_coupling_eV": 5.2, "valence_top_at": "zone-boundary point k = (0.5, −0.5, 0)", "conduction_bottom_at": "zone-boundary point k = (0.5, 0, 0)", "valence_spin_splitting_meV": 0, "valence_spin_splitting_coefficient_α_eV_Å": "under 0.05", "conduction_spin_splitting_meV": 0, "conduction_spin_splitting_coefficient_α_eV_Å": "under 0.05"}, "structure": {"cell": {"a": 5.803, "b": 7.497, "c": 10.626, "alpha": 69.17, "beta": 73.63, "gamma": 86.11}, "sites": [["C", "1a", 0, 0, 0], ["C", "1a", 0.0017, 0.9561, 0.6976], ["C", "1a", 0.188, 0.0521, 0.8592], ["C", "1a", 0.2089, 0.9341, 0.7643], ["C", "1a", 0.2173, 0.2934, 0.2377], ["C", "1a", 0.288, 0.6352, 0.1741], ["C", "1a", 0.332, 0.1024, 0.2575], ["C", "1a", 0.5228, 0.4016, 0.314], ["C", "1a", 0.5729, 0.8688, 0.3887], ["C", "1a", 0.6366, 0.2094, 0.336], ["C", "1a", 0.6797, 0.4288, 0.839], ["C", "1a", 0.6965, 0.5512, 0.6854], ["C", "1a", 0.8767, 0.4958, 0.5723], ["C", "1a", 0.88, 0.4743, 0.8926], ["H", "1a", 0.0854, 0.2947, 0.3337], ["H", "1a", 0.1065, 0.4877, 0.6739], ["H", "1a", 0.164, 0.2014, 0.8005], ["H", "1a", 0.1343, 0.3288, 0.1522], ["H", "1a", 0.2062, 0.7814, 0.8272], ["H", "1a", 0.1503, 0.6329, 0.2688], ["H", "1a", 0.1942, -0.0083, 0.2889], ["H", "1a", 0.2066, 0.6571, 0.0894], ["H", "1a", 0.3607, 0.049, 0.882], ["H", "1a", 0.3232, 0.0409, 0.4641], ["H", "1a", 0.3272, 0.4583, 0.8857], ["H", "1a", 0.3904, 0.4055, 0.409], ["H", "1a", 0.4272, 0.7446, 0.1434], ["H", "1a", 0.4333, 0.7568, 0.4286], ["H", "1a", 0.4633, 0.1009, 0.1613], ["H", "1a", 0.5592, -0.0307, 0.6978], ["H", "1a", 0.5342, 0.453, 0.109], ["H", "1a", 0.5211, 0.5456, 0.6685], ["H", "1a", 0.6726, 0.8482, 0.4649], ["H", "1a", 0.662, 0.5117, 0.2815], ["H", "1a", 0.6938, 0.8723, 0.2886], ["H", "1a", 0.699, 0.2775, 0.8475], ["H", "1a", 0.7138, 0.1736, 0.4239], ["H", "1a", 0.7365, 0.6998, 0.6688], ["H", "1a", 0.7732, 0.2083, 0.2417], ["H", "1a", 0.7878, 0.9113, 0.9204], ["O", "1a", 0.0425, -0.0082, 0.5696], ["O", "1a", 0.0375, 0.0356, 0.0962], ["O", "1a", 0.0927, 0.4965, 0.8098], ["O", "1a", 0.0995, 0.4718, 0.5819], ["O", "1a", 0.4247, -0.0115, 0.6555], ["O", "1a", 0.459, 0.4528, 0.9283], ["O", "1a", 0.7897, 0.9289, 0.7814], ["O", "1a", 0.7941, 0.9194, 0.0156], ["O", "1a", 0.8226, 0.4802, 0.4738], ["O", "1a", 0.8319, 0.482, 0.0117], ["N", "1a", 0.4003, 0.4465, 0.2011], ["N", "1a", 0.4567, 0.0554, 0.3694]], "relaxed_in": "r²SCAN+rVV10", "starting_structure": "a measured one from the Crystallography Open Database"}, "ground_state": {"method": "r²SCAN+rVV10", "program": "dft", "energy_above_hull_meV_per_atom": 146, "magnetic_order": "none"}, "notes_on_the_results": {"notes": ["Without the coupling, neither edge is a threefold level that lies clear of the other bands, so no split-off energy is given.", "Spins at the valence edge: the band's two branches lie within 1 meV of each other. Near the zone-boundary point k = (0.5, −0.5, 0) they have no splitting that is linear in k, or one with a coefficient under 0.05 eV Å. The fit gives about 0.006, which is too small to be resolved here.", "Spins at the conduction edge: the band's two branches lie within 1 meV of each other. Near the zone-boundary point k = (0.5, 0, 0) they have no splitting that is linear in k, or one with a coefficient under 0.05 eV Å.", "The remaining notes are on the crystal's structure and ground state.", "Its volume ends 7% smaller than in the measured structure from which it began. The calculation leaves out thermal and zero-point expansion."]}, "run_times": {"this_property": ["r²SCAN single point, 2 runs (52 atoms): 16 s (36 k-points) and 39 s (120 k-points) on 16 vCPUs (Intel Xeon).", "r²SCAN single point with band energies, 2 runs (52 atoms, 36 k-points): 22 s (bands at 54 k-points) and 76 s (bands at 115 k-points) on 16 vCPUs.", "r²SCAN+SOC single point with band energies (52 atoms, 36 k-points, with a search for the band edges over many further k-points): 2.8 min on 16 vCPUs (Intel Xeon).", "Together these used 85 vCPU-minutes."]}}